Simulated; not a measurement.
{"formula": "ZrMnIr2", "space_group": "P4/mmm", "property": "orbital make-up of the electronic states", "method": {"name": "r²SCAN, with Löwdin's projections of the states", "program": "our DFT code", "known_error": "In our tests on 61 crystals, our DFT code and VASP agreed within 0.05 eV on a centre and 1 point on a share nine times in ten, but another choice of orbitals often changes a share by 10 to 60% of itself, and typically moves a centre by 0.1 eV, or by 0.3 for an early metal's d and 0.7 for a metal's p."}, "notes": ["Our DFT code projects the states on free atoms' orbitals, made orthogonal by Löwdin's method, and our own script averages over energy, so counts and shares are approximate.", "A shell's centre is the mean energy of the middle 80% of its filled states, over all its element's atoms, and its marks are the means around their 10% and 90% points. Its count includes its share of the bonds, so a formally empty shell has one too.", "Energies are from the Fermi level, and states are counted down to −12 eV, or −17 for Zr 4d. A shell may have gaps between its marks, so its centre is a mean and needn't be a level. Weight in a distant band can pull a mark far out, and the centre too.", "Densities of states are of both spins, and are converged to about 5%, except beside narrow peaks and in dips. Those at the Fermi level are averaged over about 0.1 eV, so beside a steep edge they take in its tail.", "The rest of the states lies in shells that aren't named, such as most elements' outer s, or in no orbital, as between the atoms. Most metals' empty p shells aren't projected on, so their neighbours' counts and shares take in part of that weight.", "These states are calculated without spin–orbit coupling, which would split Ir 5d.", "The remaining notes are on the crystal's structure and ground state.", "r²SCAN can give a metal moments that are too large, or that the real one lacks, and can choose the wrong order."], "structure": {"cell": {"a": 4.192, "c": 3.596}, "sites": [["Zr", "1a", 0, 0, 0], ["Mn", "1c", 0.5, 0.5, 0], ["Ir", "2e", 0, 0.5, 0.5]], "relaxed_in": "r²SCAN", "starting_structure": "a calculated one from the Alexandria database"}, "values": {"filled_shells": {"Zr 4d": {"electrons_per_atom": 3.1, "centre_eV": -3.48, "lower_mark_eV": -5.6, "upper_mark_eV": -1.0}, "Mn 3d": {"electrons_per_atom": 5.5, "centre_eV": -3.16, "lower_mark_eV": -4.9, "upper_mark_eV": -1.3}, "Ir 5d": {"electrons_per_atom": 8.1, "centre_eV": -3.05, "lower_mark_eV": -5.0, "upper_mark_eV": -1.2}}, "states_at_the_fermi_level_per_eV_per_atom": 0.29, "mean_states_per_eV_per_atom_in_ranges_from_the_fermi_level": {"−1.5 to 0 eV": 0.71, "−0.3 to 0 eV": 0.33, "0 to 0.3 eV": 0.28, "0 to 1.5 eV": 0.58}, "shares_at_the_fermi_level_percent": {"Ir 5d": 40, "Zr 4d": 17, "Mn 3d": 17, "the rest": 26}, "states_at_the_fermi_level_per_eV_per_atom_of_its_element": {"Zr 4d": 0.2, "Mn 3d": 0.2, "Ir 5d": 0.23}}, "ground_state": {"method": "r²SCAN", "program": "our DFT code", "energy_above_hull_meV_per_atom": 0, "magnetic_order": "antiferromagnetic"}, "notes_on_the_results": {"notes": ["Within 1.5 eV of the Fermi level the density of states, per eV and atom and averaged over about 0.1 eV, is highest (1.20) at +1.35 eV. Within 1.5 eV of the Fermi level it is lowest (0.27) at +0.30 eV."]}, "run_times": {"this_property": ["Our DFT code, r²SCAN single point with density of states (8 atoms, 450 k-points, 2,304-point k-mesh for the density of states, spin-polarised): 66 s on 16 vCPUs (AMD EPYC)."]}}